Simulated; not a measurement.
{"formula": "SrSc2O4", "space_group": "Cmcm", "property": "Seebeck coefficient against doping and temperature", "of": {"carriers": "holes"}, "method": {"name": "Boltzmann equation at a constant relaxation time, on HSE06's bands with spin–orbit coupling, as our own script fitted them to its levels and r²SCAN's", "program": "The DFT code and BoltzTraP2 26.3.1", "known_error": "In our only tests with gaps over 1 eV in r²SCAN, on three oxides and TiCoSb, whose gaps reach 2.2 eV, it fell short of all 14 measured coefficients, typically by a third. Our checks add no k-points between the lines that a note describes, so a value can occasionally be off by several times what they show, above all where many bands cross near an edge, as in a supercell."}, "notes": ["Each mass is that of one parabolic band with as many holes and the same conductivity or Seebeck coefficient.", "The values without an axis are for grains of all orientations side by side.", "While one sign of carrier conducts, the coefficient depends on how the relaxation time changes with energy, and not on its length. The second set of values has scattering in proportion to the density of states, which in doped crystals missed measurements by more, nearly always falling short, and sometimes had the wrong sign.", "Doping only moves the Fermi level in the static crystal's bands, which is crude at 10²¹ per cm³. Phonon drag and polarons are left out, and whether the crystal can be so doped or so heated isn't calculated.", "The remaining notes are on the crystal's structure and ground state.", "The gap in r²SCAN is typically 20 to 30% too narrow, by our tests."], "caution": "Some of these results are doubtful; see the notes after them.", "values": {"net_doping_per_cm3": [1e+18, 1e+19, 1e+20, 1e+21], "seebeck_coefficient_microvolt_per_K": {"300 K": [717, 519, 326, 158], "600 K": [812, 613, 416, 223], "900 K": [852, 654, 455, 259]}, "seebeck_coefficient_with_scattering_by_density_of_states_microvolt_per_K": {"300 K": [629, 431, 241, 105], "600 K": [756, 558, 362, 183], "900 K": [815, 617, 419, 228]}, "seebeck_coefficient_by_axis_microvolt_per_K": {"a": {"300 K": [793, 594, 397, 203], "600 K": [854, 656, 457, 257], "900 K": [882, 683, 485, 285]}, "b": {"300 K": [755, 556, 361, 178], "600 K": [834, 636, 438, 241], "900 K": [869, 670, 472, 274]}, "c": {"300 K": [680, 482, 288, 122], "600 K": [767, 568, 371, 178], "900 K": [806, 607, 409, 212]}}, "conductivity_over_relaxation_time_1e18_per_ohm_m_s": {"300 K": [0.0082, 0.081, 0.8, 7.2], "600 K": [0.0069, 0.069, 0.68, 6.6], "900 K": [0.0061, 0.061, 0.61, 6.0]}, "conductivity_over_relaxation_time_by_axis_1e18_per_ohm_m_s": {"a": {"300 K": [0.0059, 0.059, 0.6, 7.3], "600 K": [0.0079, 0.079, 0.79, 8.3], "900 K": [0.0083, 0.083, 0.84, 8.5]}, "b": {"300 K": [0.0033, 0.033, 0.33, 3.5], "600 K": [0.0035, 0.035, 0.35, 3.5], "900 K": [0.0034, 0.034, 0.34, 3.4]}, "c": {"300 K": [0.015, 0.15, 1.5, 11], "600 K": [0.0092, 0.092, 0.9, 7.9], "900 K": [0.0066, 0.066, 0.66, 6.0]}}, "fermi_level_below_the_valence_band_top_eV": {"300 K": [-0.15, -0.09, -0.02, 0.05], "600 K": [-0.36, -0.24, -0.12, 0.01], "900 K": [-0.59, -0.41, -0.23, -0.04]}, "conductivity_mass_in_electron_masses": {"300 K": [3.5, 3.5, 3.5, 3.9], "600 K": [4.1, 4.1, 4.1, 4.3], "900 K": [4.6, 4.6, 4.6, 4.7]}, "seebeck_mass_in_electron_masses": {"300 K": [5.7, 5.7, 5.8, 6.6], "600 K": [5.9, 5.9, 5.9, 5.8], "900 K": [5.4, 5.4, 5.3, 5.2]}, "highest_power_factor_over_relaxation_time_1e10_W_per_m_K2_s": {"300 K": 18, "600 K": 33, "900 K": 40}, "doping_at_that_power_factor_per_cm3": {"300 K": 1e+21, "600 K": 1e+21, "900 K": 1e+21}, "seebeck_coefficient_at_that_power_factor_microvolt_per_K": {"300 K": 158, "600 K": 223, "900 K": 259}, "gap_of_these_bands_eV": 4.46}, "structure": {"cell": {"a": 3.179, "b": 10.447, "c": 10.6}, "sites": [["Sr", "4c", 0, 0.1115, 0.25], ["Sc", "8f", 0, 0.3649, 0.0706], ["O", "4a", 0, 0, 0], ["O", "4c", 0, 0.4355, 0.25], ["O", "8f", 0, 0.2629, 0.6045]], "relaxed_in": "r²SCAN", "starting_structure": "a calculated one from the Materials Project"}, "ground_state": {"method": "r²SCAN", "program": "dft", "energy_above_hull_meV_per_atom": 32, "magnetic_order": "none"}, "notes_on_the_results": {"notes": ["The bands are r²SCAN's, corrected by a fit to HSE06's own levels at 41 k-points. Near the edges the fit misses a point that is left out of it by about 2 meV, on average.", "The bands have a gap of 4.46 eV, against a gap of 3.32 eV in r²SCAN with spin–orbit coupling.", "Within 0.3 eV of their top, the valence bands have maxima at Γ (one valley), at the zone-boundary point k = (0, 1, 0.5) (one valley, 0.06 eV lower), at Γ (one valley, 0.06 eV lower), at a point near k = (0.19, 0.01, 0.5) (2 valleys, 0.11 eV lower) and further off at other points. Here k is in the reciprocal axes of the conventional cell. Valleys with a barrier of under 15 meV between them count as one. Where two bands cross, the interpolation can make the crossing look like a valley.", "The sums count the calculated bands' states within 1.2 eV of the band edges, with BoltzTraP2's limit on the Fermi function's argument (fd._FD_XMAX) set to 60. For the second set, our script finds the mean squared velocity at each energy in bins of 0.005 meV, on up to eight randomly shifted k-meshes.", "BoltzTraP2 interpolated the bands from 434 k-points that symmetry leaves distinct, and misses further points near the edges by about 2 meV. The crystal's lattice planes lie up to 10.6 Å apart, so each k-point near a band edge was put on a line of 12 across the zone, at right angles to those planes. As a check, the sums were repeated with lines of half as many, and with a Fourier series that is smoother from one line to the next, each time with other random shifts. That changes the given tables of Seebeck coefficients and conductivities by 4% or less, with a coefficient's size taken as at least 86 μV/K and at most 500.", "The highest power factor is sought among the dopings of 10¹⁷ to 10²¹ per cm³ that give the coefficient the carriers' own sign, and leave the Fermi level within 0.5 eV of the gap. At 300, 600 and 900 K it is still rising at one of those limits.", "The remaining notes are on the crystal's structure and ground state.", "The crystal lies 32 meV per atom above another structure of this formula, one from the Materials Project in space group Pnma."]}, "run_times": {"this_property": ["r²SCAN+SOC single point with band energies, 6 runs (14 atoms, 80 k-points): from 13 s (bands at 3 k-points) to 46 s (bands at 114 k-points) on 16 vCPUs (Intel Xeon), summing to 2.5 min.", "Gaussian-process model of a hybrid's correction to the bands, 3 runs: 1 to 2 s each on 4 vCPUs (AMD EPYC), summing to 5 s.", "HSE06+SOC single point with band energies, 2 runs (14 atoms, 24 k-points, light settings): 90 s (bands at 18 k-points) and 1.8 min (bands at 12 k-points) on 16 vCPUs (Intel Xeon).", "r²SCAN+SOC single point with band energies, 2 runs (14 atoms, 80 k-points): 50 s (bands at 125 k-points) and 66 s (bands at 126 k-points) on 16 vCPUs (Intel Xeon).", "BoltzTraP2, band interpolation and Boltzmann transport, 3 runs (14 atoms, 12 bands): from 48 s (287 irreducible k-points) to 53 s (434 irreducible k-points) on 4 vCPUs (Intel Xeon), summing to 2.5 min.", "BoltzTraP2, band interpolation and search for valleys (14 atoms, 12 bands, 189 irreducible k-points): 6 s on 4 vCPUs (Intel Xeon).", "Together these used 2.2 vCPU-hours."]}}